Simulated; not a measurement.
{"material": "amorphous SiO₂/largely crystalline HfO₂ with an oxide layer of 50% In and 50% Nb", "family": "dipole layers between amorphous silica and largely crystalline hafnia", "design": {"dopant": "Nb", "codopant": "In", "share": 50}, "added_cations_1e14_per_cm2": {"In": 3.63, "Nb": 3.63}, "method": "Learned potentials made this structure. NEP89 quenched the two films, and PET-MAD relaxed them, and then, with every mass set to 25 u, melted the middle of the stack at 5000 K, held it at 3200 K for 4.5 ps, cooled it to 1400 K in 9 ps and then to 100 K, and relaxed it. r²SCAN at 500 eV (PAW, Γ point, dipole correction) then relaxed it for up to 12 steps, towards 0.12 eV/Å. Atoms tagged 0 stayed where the potentials put them, and those tagged 2 moved as one body. The undoped stacks' and crystalline oxides' values were calculated beforehand in the DFT code, with the same PAW files. A threshold shift is the vacuum step of a blank, which is the same stack with a layer of HfO₂, less this stack's.", "check_against_measurements": "This method missed its check: for six elements, differences between mean shifts were 0.32 V off, where 0.25 was allowed and predicting no change gives 0.44. That supports a large change's direction, and not its size. The other quantities are unchecked. No measured shift was compared for In. No measured shift was compared for Nb.", "limits": "There is no silicon channel, gate metal or fixed charge, and the layer was put at the interface by hand. The potentials have no explicit long-range electrostatics. PET-MAD's energies favour large dipoles more than r²SCAN's do, so it probably exaggerates differences between layers. The slab's free faces can set its gap. The melt's height is fixed by an assumed volume for each oxide, which the added thickness mostly repeats.", "note": "This is one small glass. Its step scatters from glass to glass by 0.6 to 1.2 V, depending on the layer, so only the mean of many is a prediction. A state's shares are as the DFT code divides it among the atoms, and another division would give other shares.", "zero_of_the_shifts": "The blank only adds HfO₂ to HfO₂, which should shift nothing, yet its vacuum step lies 0.26 ± 0.05 V from that of the stack with no layer, for an unknown cause. So the zero of these shifts is unsure by about that much, and those from the blank were mostly more negative than the measured ones. This layer's mean shift is negative from the blank and positive from the stack with no layer, so the calculation doesn't show which way it moves a threshold.", "threshold_shift_of_all_cells_V": {"mean": -0.036, "standard_error": 0.068, "cells": 126, "mean_from_the_stack_with_no_layer": 0.229}, "r2SCAN": {"vacuum_step_hafnia_less_silica_eV": -1.977, "slab_gap_eV": 3.279, "highest_filled_state_shares": {"Si": 0.02, "O": 0.95, "Hf": 0.02, "In": 0.01, "Nb": 0.0}, "lowest_empty_state_shares": {"Si": 0.0, "O": 0.49, "Hf": 0.11, "In": 0.29, "Nb": 0.11}, "threshold_shift_V": 0.437, "largest_force_left_eV_per_angstrom": 0.117, "dopants": {"In": {"effective_coordination_number": 5.1, "oxygen_bond_angstrom": 2.176, "share_of_its_oxygens_on_Si": 0.0, "share_of_its_oxygens_on_Hf": 0.88}, "Nb": {"effective_coordination_number": 4.51, "oxygen_bond_angstrom": 1.906, "share_of_its_oxygens_on_Si": 0.12, "share_of_its_oxygens_on_Hf": 0.71}}, "Si_O_Si_bridges": 45, "oxygens_on_one_Si": 6, "O_O_bonds": 0}, "structure_from_the_learned_potentials": {"cell_angstrom": [10.5, 10.5, 30.0], "elements": "Si O Si O O O O Si Si Si O Si Si O O O O O Si O O O Si Si O O Si O O Si Si O Si O O O O O Si O O Si O O O O O Si Si O O O O Si Si O O O O O O Si Si O O O O Si O Si O O O Hf Hf O Hf Hf O Hf Hf O O O O O O O O O Hf Hf Hf O O O O O O O Hf Hf Hf Hf O O O O Hf O O O Hf O O Hf O O O O O Hf O O O O O Hf O O O O Hf O Hf Hf Hf Hf O O O O O Hf O O In O O In O O Nb O O Nb O O O O O O O O Nb In In Nb", "tags": "111110010000110110011101010101100001001110000101001011000001110010111011222111211211211111222111121211121212111112122212112122121112111112111221111111111111111111111111", "positions_angstrom": [[6.393, 6.907, 9.804], [0.48, 5.166, 10.984], [1.697, 4.165, 10.725], [3.294, 0.979, 12.247], [7.195, 0.398, 9.894], [4.228, 0.771, 6.16], [3.615, 0.023, 8.515], [0.007, 6.556, 10.317], [8.544, 1.323, 6.276], [1.654, 8.799, 6.78], [7.317, 7.693, 6.257], [6.32, 3.353, 6.312], [8.05, 5.998, 11.863], [7.408, 3.254, 10.02], [10.498, 6.438, 8.701], [6.662, 5.902, 11.047], [10.13, 8.02, 13.206], [3.289, 8.769, 6.611], [4.272, 9.977, 7.13], [6.824, 8.373, 10.369], [0.538, 0.513, 12.332], [5.654, 1.988, 16.003], [1.027, 1.058, 5.991], [5.926, 2.957, 9.436], [3.034, 5.487, 8.177], [5.163, 2.047, 10.632], [7.544, 6.204, 6.9], [1.016, 7.65, 10.984], [8.376, 9.32, 8.14], [4.887, 1.152, 12.013], [8.139, 3.154, 11.459], [3.107, 3.1, 7.286], [0.102, 6.146, 7.122], [7.594, 2.522, 5.727], [7.888, 10.376, 5.86], [9.305, 2.06, 11.376], [9.104, 5.886, 6.593], [1.35, 9.315, 8.322], [1.834, 1.308, 11.679], [9.795, 10.446, 10.02], [9.036, 6.882, 10.915], [2.081, 4.222, 7.821], [1.308, 1.248, 7.597], [0.946, 4.78, 6.814], [2.177, 1.953, 5.213], [1.657, 2.926, 11.754], [8.712, 1.345, 7.92], [6.966, 9.806, 11.091], [7.343, 9.203, 6.86], [6.665, 4.953, 6.32], [7.184, 2.734, 12.649], [1.139, 9.95, 5.733], [5.577, 10.175, 11.794], [3.981, 5.462, 9.499], [8.544, 0.18, 9.044], [5.803, 9.532, 7.252], [6.145, 2.661, 7.79], [0.892, 7.412, 6.472], [7.179, 6.339, 8.479], [8.735, 4.558, 11.953], [1.487, 3.63, 9.205], [9.609, 0.488, 11.55], [2.012, 0.276, 8.708], [4.918, 3.121, 5.475], [3.067, 5.06, 10.787], [10.025, 1.533, 5.631], [1.802, 0.866, 10.143], [1.102, 7.811, 12.604], [5.074, 4.308, 9.349], [3.613, 2.255, 5.986], [4.783, 6.87, 9.567], [8.302, 10.095, 12.057], [2.015, 9.652, 22.938], [9.021, 7.98, 24.068], [0.282, 5.544, 22.46], [9.152, 4.815, 18.14], [9.073, 2.639, 21.868], [5.898, 10.485, 14.991], [9.031, 4.554, 22.965], [5.183, 2.657, 17.825], [5.341, 7.733, 20.333], [7.272, 6.735, 24.196], [3.321, 3.699, 17.662], [7.226, 1.234, 21.692], [5.52, 1.588, 23.642], [1.631, 1.698, 19.519], [7.3, 6.414, 20.462], [5.354, 7.3, 18.416], [8.66, 9.776, 20.166], [5.389, 1.817, 19.912], [3.762, 0.253, 23.475], [7.264, 0.252, 23.487], [5.519, 7.989, 24.062], [2.826, 9.344, 18.632], [3.755, 3.606, 21.424], [7.175, 2.509, 18.349], [2.11, 0.975, 16.181], [3.774, 9.175, 24.778], [4.796, 7.285, 13.45], [9.022, 1.584, 23.658], [7.325, 0.843, 19.594], [8.743, 7.863, 14.585], [3.993, 0.102, 19.82], [3.782, 5.547, 22.458], [3.799, 6.254, 20.434], [2.021, 1.588, 23.64], [1.927, 6.782, 18.305], [2.01, 7.081, 22.261], [6.91, 2.845, 14.572], [3.626, 1.066, 21.614], [8.864, 7.682, 18.32], [9.956, 6.552, 15.836], [1.992, 2.634, 21.838], [5.532, 4.561, 22.955], [0.32, 1.113, 21.701], [0.261, 0.25, 23.485], [5.512, 7.08, 22.256], [3.772, 6.733, 24.199], [10.14, 1.89, 17.201], [0.267, 9.17, 24.787], [5.87, 9.704, 19.74], [3.268, 9.979, 16.738], [7.261, 9.173, 24.787], [7.828, 10.414, 17.729], [2.031, 4.558, 22.957], [0.272, 6.729, 24.205], [7.28, 3.744, 21.204], [7.287, 5.545, 22.458], [0.284, 6.397, 20.55], [3.704, 8.81, 20.863], [8.517, 3.873, 15.323], [5.521, 9.653, 22.926], [1.79, 2.354, 17.514], [0.28, 3.646, 21.426], [0.025, 0.342, 19.72], [9.256, 7.813, 20.271], [5.502, 2.665, 21.857], [2.018, 7.984, 24.067], [0.123, 9.993, 17.902], [7.686, 6.533, 13.359], [0.55, 8.948, 20.377], [9.025, 7.077, 22.26], [9.015, 9.648, 22.941], [2.087, 7.629, 20.16], [4.256, 6.582, 15.821], [5.592, 4.634, 18.178], [7.397, 4.57, 19.133], [1.893, 6.662, 13.515], [2.198, 8.97, 12.978], [0.407, 7.998, 17.18], [4.051, 9.635, 14.738], [7.191, 6.932, 15.962], [3.149, 7.93, 14.298], [3.81, 1.123, 18.034], [7.965, 1.087, 15.182], [9.759, 4.718, 16.423], [2.157, 8.385, 15.957], [7.107, 9.045, 14.502], [5.812, 4.562, 14.57], [9.665, 9.294, 15.708], [5.406, 1.448, 13.556], [5.396, 9.733, 16.814], [0.932, 3.996, 16.513], [9.101, 1.832, 19.968], [9.192, 0.454, 16.552], [6.927, 8.38, 17.538], [3.812, 5.801, 17.846], [5.813, 6.368, 14.749]]}, "structure_after_r2SCAN": {"cell_angstrom": [10.5, 10.5, 30.0], "elements": "Si O Si O O O O Si Si Si O Si Si O O O O O Si O O O Si Si O O Si O O Si Si O Si O O O O O Si O O Si O O O O O Si Si O O O O Si Si O O O O O O Si Si O O O O Si O Si O O O Hf Hf O Hf Hf O Hf Hf O O O O O O O O O Hf Hf Hf O O O O O O O Hf Hf Hf Hf O O O O Hf O O O Hf O O Hf O O O O O Hf O O O O O Hf O O O O Hf O Hf Hf Hf Hf O O O O O Hf O O In O O In O O Nb O O Nb O O O O O O O O Nb In In Nb", "tags": "111110010000110110011101010101100001001110000101001011000001110010111011222111211211211111222111121211121212111112122212112122121112111112111221111111111111111111111111", "positions_angstrom": [[6.382, 6.938, 9.79], [0.478, 5.209, 10.998], [1.69, 4.204, 10.721], [3.283, 1.037, 12.198], [7.192, 0.418, 9.882], [4.228, 0.771, 6.16], [3.615, 0.023, 8.515], [0.0, 6.586, 10.306], [8.544, 1.323, 6.276], [1.654, 8.799, 6.78], [7.317, 7.693, 6.257], [6.32, 3.353, 6.312], [8.031, 6.062, 11.847], [7.416, 3.326, 9.999], [10.498, 6.438, 8.701], [6.644, 5.937, 11.039], [10.096, 8.156, 13.167], [3.289, 8.769, 6.611], [4.272, 9.977, 7.13], [6.799, 8.405, 10.385], [0.51, 0.58, 12.337], [5.546, 2.202, 15.943], [1.027, 1.058, 5.991], [5.938, 3.005, 9.415], [3.034, 5.487, 8.177], [5.164, 2.098, 10.593], [7.544, 6.204, 6.9], [0.992, 7.702, 10.953], [8.376, 9.32, 8.14], [4.869, 1.231, 11.975], [8.134, 3.217, 11.442], [3.107, 3.1, 7.286], [0.102, 6.146, 7.122], [7.594, 2.522, 5.727], [7.888, 10.376, 5.86], [9.29, 2.113, 11.351], [9.104, 5.886, 6.593], [1.35, 9.315, 8.322], [1.81, 1.352, 11.662], [9.782, 10.46, 10.035], [9.025, 6.919, 10.892], [2.081, 4.222, 7.821], [1.308, 1.248, 7.597], [0.946, 4.78, 6.814], [2.177, 1.953, 5.213], [1.642, 2.968, 11.748], [8.712, 1.345, 7.92], [6.946, 9.849, 11.093], [7.343, 9.203, 6.86], [6.665, 4.953, 6.32], [7.159, 2.778, 12.608], [1.139, 9.95, 5.733], [5.573, 10.254, 11.808], [3.983, 5.49, 9.488], [8.544, 0.18, 9.044], [5.803, 9.532, 7.252], [6.145, 2.661, 7.79], [0.892, 7.412, 6.472], [7.179, 6.339, 8.479], [8.712, 4.62, 11.986], [1.476, 3.657, 9.208], [9.588, 0.541, 11.546], [2.012, 0.276, 8.708], [4.918, 3.121, 5.475], [3.07, 5.082, 10.775], [10.025, 1.533, 5.631], [1.775, 0.886, 10.134], [1.064, 7.922, 12.563], [5.093, 4.356, 9.326], [3.613, 2.255, 5.986], [4.773, 6.905, 9.553], [8.28, 10.15, 12.067], [1.834, 9.889, 22.87], [8.84, 8.218, 24.0], [0.1, 5.781, 22.392], [9.007, 5.012, 18.097], [8.894, 2.869, 21.803], [5.828, 10.661, 14.967], [8.849, 4.792, 22.898], [5.032, 2.878, 17.748], [5.185, 7.978, 20.268], [7.09, 6.973, 24.128], [3.185, 3.925, 17.581], [7.039, 1.463, 21.625], [5.338, 1.825, 23.575], [1.494, 1.913, 19.472], [7.117, 6.652, 20.398], [5.19, 7.539, 18.358], [8.501, 10.009, 20.12], [5.203, 2.047, 19.838], [3.581, 0.49, 23.407], [7.082, 0.489, 23.419], [5.337, 8.226, 23.994], [2.661, 9.576, 18.552], [3.572, 3.845, 21.365], [7.008, 2.733, 18.306], [1.931, 1.162, 16.115], [3.592, 9.412, 24.71], [4.757, 7.499, 13.383], [8.84, 1.822, 23.59], [7.158, 1.057, 19.525], [8.684, 8.033, 14.527], [3.811, 0.339, 19.748], [3.6, 5.784, 22.39], [3.637, 6.494, 20.37], [1.839, 1.826, 23.572], [1.796, 6.993, 18.251], [1.829, 7.319, 22.194], [6.809, 3.018, 14.509], [3.459, 1.302, 21.552], [8.704, 7.9, 18.278], [9.857, 6.741, 15.799], [1.812, 2.866, 21.771], [5.35, 4.798, 22.887], [0.142, 1.342, 21.633], [0.079, 0.488, 23.418], [5.33, 7.318, 22.188], [3.59, 6.971, 24.131], [10.013, 2.064, 17.237], [0.086, 9.408, 24.719], [5.698, 9.942, 19.694], [3.136, 10.192, 16.652], [7.079, 9.41, 24.719], [7.713, 10.621, 17.669], [1.849, 4.796, 22.889], [0.09, 6.967, 24.137], [7.097, 3.978, 21.141], [7.105, 5.782, 22.39], [0.118, 6.632, 20.483], [3.534, 9.056, 20.793], [8.387, 4.056, 15.3], [5.339, 9.89, 22.858], [1.671, 2.554, 17.448], [0.1, 3.878, 21.369], [-0.137, 0.58, 19.651], [9.1, 8.05, 20.21], [5.314, 2.893, 21.787], [1.836, 8.221, 23.999], [-0.024, 10.165, 17.849], [7.653, 6.685, 13.307], [0.392, 9.192, 20.324], [8.843, 7.314, 22.192], [8.834, 9.885, 22.873], [1.925, 7.868, 20.094], [4.214, 6.777, 15.744], [5.45, 4.86, 18.082], [7.235, 4.797, 19.069], [1.851, 6.806, 13.508], [2.164, 9.087, 12.897], [0.318, 8.2, 17.104], [3.962, 9.831, 14.689], [7.119, 7.071, 15.921], [3.109, 8.094, 14.247], [3.653, 1.349, 17.938], [7.855, 1.258, 15.15], [9.619, 4.913, 16.39], [2.082, 8.561, 15.898], [7.003, 9.179, 14.506], [5.737, 4.746, 14.426], [9.577, 9.488, 15.632], [5.336, 1.592, 13.518], [5.282, 9.962, 16.784], [0.78, 4.166, 16.464], [8.929, 2.06, 19.915], [9.098, 0.64, 16.507], [6.792, 8.561, 17.455], [3.682, 6.028, 17.764], [5.768, 6.545, 14.657]]}, "run_times": ["melt and quench of 2 cells with the learned potential PET-MAD, 64 runs (168 atoms): 4,223 to 6,777 s each on 4 vCPUs (AMD EPYC).", "r²SCAN relaxation, 127 runs (168 atoms): 143 to 1,041 s each on 16 vCPUs (AMD EPYC, Intel Xeon).", "HSE06 single point, 4 runs (168 atoms): 606 to 761 s each on 16 vCPUs (AMD EPYC, Intel Xeon)."]}